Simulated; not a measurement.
{"material": "amorphous Hf₀.₈Be₀.₂O₁.₈ on 4H-SiC", "family": "amorphous insulators on GaN and silicon carbide", "design": {"channel": "4H-SiC", "host": "Hf", "guest": "Be", "share": 0.2, "nitrogen": 0}, "what": "one cell of amorphous Hf₀.₈Be₀.₂O₁.₈", "formula": "Be7Hf28O63", "method": "Quenched from the melt with the learned potential PET-MAD, which also gave the vibrations, and relaxed with its cell in r²SCAN (our DFT code). The gap with vibrations is from one snapshot, so its difference from the gap at rest is noisy. A gap is at Γ. It passes over one filled level for every 20 anions, and up to as many empty ones that are spread over fewer than ten atoms. The optical permittivity is from r²SCAN in VASP.", "check_against_measurements": {"summary": "Barriers for holes were compared with 18 photoemission values from three groups, mostly of simple oxides on GaN. A change of insulator within one group's values was 0.63 eV off, against 1.03 eV for predicting no change, but among the metal oxides alone it was hardly better than predicting no change. Barriers for electrons failed the same check (1.6 eV off, no better than no change), and oxynitrides, the interface's own dipole and the other properties are unchecked.", "properties": {"barrier for holes": {"bar": "missed, with an error in a change of 0.63 eV, where 0.5 was allowed and predicting no change gives 1.03", "least_change_taken_as_resolved": "0.65 eV"}}, "failed": {"barrier for electrons": "an error in a change of 1.63 eV, against a bar of 0.50 and 1.60 for predicting no change"}}, "caveats": ["The hybrid's gaps of these glasses can miss those of real films by about 2 eV either way. Silica's is 9.9 eV against a measured 8.9 (Afanas'ev and Stesmans, 2000), and MgO's barriers on GaN are 2.3 eV for holes and 0.1 for electrons, against a measured 1.2 and 2.8 (Supardan and colleagues, 2019)."], "caution": "Some of these results are doubtful; see the notes after them.", "quench_ps": 14.1, "partly_crystallised": false, "density_g_cm3": 8.144, "optical_permittivity_zz": 3.838, "gap_ev": {"r2scan": 4.568, "hse06": 5.646, "dielectric_dependent_pbe0": 6.504, "dielectric_dependent_pbe0_with_vibrations": 6.338}, "cations": {"Be": {"anions_around": 3.714, "median_bond_angstrom": 1.605}, "Hf": {"anions_around": 6.393, "median_bond_angstrom": 2.101}}, "largest_force_left_ev_angstrom": 0.052, "structure_from_learned_potential": {"lattice_angstrom": [[10.769, 0.0, 0.0], [0.0, 10.769, 0.0], [0.0, 0.0, 10.769]], "sites_fractional": [["O", 0.2252, 0.9082, 0.646], ["Hf", 0.1728, 0.452, 0.3907], ["Be", 0.2603, 0.1705, 0.9704], ["O", 0.269, 0.1661, 0.5995], ["Hf", 0.6677, 0.4993, 0.6816], ["Hf", 0.9622, 0.0209, 0.9479], ["O", 0.9824, 0.9628, 0.3445], ["O", 0.5107, 0.1267, 0.5745], ["Hf", 0.6676, 0.7927, 0.0825], ["O", 0.2015, 0.349, 0.2119], ["O", 0.7395, 0.4623, 0.2939], ["O", 0.1105, 0.6418, 0.4124], ["O", 0.9736, 0.4216, 0.2747], ["O", 0.0089, 0.9006, 0.8096], ["Hf", 0.1505, 0.0174, 0.214], ["Hf", 0.8256, 0.8592, 0.371], ["O", 0.9211, 0.3865, 0.7713], ["O", 0.3376, 0.0605, 0.1951], ["O", 0.9324, 0.1998, 0.9973], ["Be", 0.235, 0.1783, 0.4534], ["O", 0.985, 0.1078, 0.5662], ["Hf", 0.5134, 0.9873, 0.206], ["O", 0.5962, 0.9735, 0.0279], ["O", 0.0469, 0.4736, 0.5517], ["O", 0.0555, 0.678, 0.9235], ["O", 0.1975, 0.0428, 0.3995], ["O", 0.7579, 0.6068, 0.8102], ["O", 0.1474, 0.1374, 0.05], ["O", 0.4318, 0.4738, 0.9221], ["Hf", 0.3084, 0.4388, 0.0881], ["O", 0.6477, 0.3027, 0.0128], ["Hf", 0.8929, 0.1426, 0.3825], ["O", 0.4006, 0.3159, 0.7211], ["Hf", 0.3859, 0.0531, 0.7033], ["O", 0.6581, 0.3467, 0.7831], ["O", 0.0607, 0.9158, 0.0683], ["O", 0.532, 0.1828, 0.2325], ["Hf", 0.0104, 0.2986, 0.601], ["Be", 0.2589, 0.2499, 0.7269], ["O", 0.1475, 0.3376, 0.734], ["O", 0.3125, 0.4442, 0.5022], ["Hf", 0.0886, 0.4932, 0.8151], ["Hf", 0.1664, 0.7538, 0.0585], ["O", 0.7144, 0.906, 0.2295], ["Hf", 0.4427, 0.6454, 0.2313], ["Hf", 0.5958, 0.9592, 0.5244], ["O", 0.9628, 0.8247, 0.5323], ["Hf", 0.664, 0.6063, 0.4059], ["O", 0.6433, 0.6534, 0.2108], ["O", 0.2398, 0.6051, 0.7667], ["Hf", 0.8108, 0.3055, 0.9021], ["Hf", 0.4376, 0.3168, 0.5347], ["O", 0.2691, 0.1371, 0.8309], ["O", 0.0187, 0.16, 0.2411], ["O", 0.7854, 0.2413, 0.2642], ["O", 0.3627, 0.2657, 0.0181], ["Hf", 0.8837, 0.5686, 0.1753], ["Hf", 0.9606, 0.6365, 0.5244], ["O", 0.7298, 0.8312, 0.7678], ["Hf", 0.6578, 0.9879, 0.8541], ["O", 0.2058, 0.8193, 0.2325], ["O", 0.0539, 0.6456, 0.1692], ["Hf", 0.6313, 0.33, 0.1923], ["O", 0.355, 0.2342, 0.3855], ["Be", 0.1579, 0.6828, 0.284], ["O", 0.5151, 0.1138, 0.8352], ["Hf", 0.0881, 0.9645, 0.5234], ["Be", 0.6411, 0.7122, 0.7981], ["O", 0.487, 0.6462, 0.4027], ["Be", 0.3881, 0.1817, 0.2622], ["Hf", 0.8767, 0.7431, 0.8606], ["Hf", 0.1521, 0.7805, 0.7629], ["O", 0.8829, 0.4232, 0.0477], ["O", 0.321, 0.6324, 0.0472], ["O", 0.8584, 0.6727, 0.3446], ["O", 0.8218, 0.6845, 0.0379], ["Hf", 0.4949, 0.2965, 0.882], ["O", 0.7864, 0.5646, 0.552], ["O", 0.9983, 0.658, 0.713], ["Hf", 0.0374, 0.3056, 0.1221], ["O", 0.7599, 0.0256, 0.4523], ["O", 0.2685, 0.5707, 0.2615], ["O", 0.8182, 0.9065, 0.972], ["O", 0.12, 0.2751, 0.4506], ["Be", 0.8451, 0.3692, 0.3403], ["O", 0.866, 0.306, 0.4754], ["O", 0.5191, 0.9182, 0.6953], ["O", 0.2744, 0.8096, 0.897], ["O", 0.4916, 0.9483, 0.3831], ["O", 0.5837, 0.4358, 0.5188], ["O", 0.1404, 0.425, 0.9829], ["O", 0.685, 0.7899, 0.4768], ["Hf", 0.4049, 0.6469, 0.8679], ["O", 0.7913, 0.1163, 0.8386], ["O", 0.48, 0.4538, 0.1855], ["O", 0.5658, 0.7366, 0.9268], ["O", 0.4767, 0.8122, 0.1555], ["O", 0.5373, 0.6259, 0.7235]]}, "structure_after_r2scan": {"lattice_angstrom": [[10.394, -0.17, 0.041], [-0.17, 10.783, -0.109], [0.041, -0.109, 11.044]], "sites_fractional": [["O", 0.2395, 0.9105, 0.6495], ["Hf", 0.1683, 0.4496, 0.385], ["Be", 0.2543, 0.1541, 0.9586], ["O", 0.2403, 0.1573, 0.5926], ["Hf", 0.6842, 0.4988, 0.6925], ["Hf", 0.9886, 0.0197, 0.9653], ["O", 0.9927, 0.9713, 0.3531], ["O", 0.5047, 0.1343, 0.5665], ["Hf", 0.6799, 0.8027, 0.0832], ["O", 0.1819, 0.3463, 0.2036], ["O", 0.7257, 0.4607, 0.3094], ["O", 0.1212, 0.6404, 0.4067], ["O", 0.9674, 0.4379, 0.2873], ["O", 0.0274, 0.9017, 0.8261], ["Hf", 0.157, 0.0017, 0.2173], ["Hf", 0.8315, 0.8651, 0.3757], ["O", 0.9009, 0.3933, 0.7631], ["O", 0.3462, 0.066, 0.201], ["O", 0.9445, 0.2062, 0.9863], ["Be", 0.2279, 0.1825, 0.446], ["O", 0.9781, 0.1143, 0.5718], ["Hf", 0.5218, 0.9917, 0.2068], ["O", 0.5999, 0.9806, 0.0342], ["O", 0.0419, 0.4725, 0.5423], ["O", 0.0574, 0.6717, 0.9202], ["O", 0.2085, 0.0432, 0.3964], ["O", 0.7643, 0.6096, 0.8216], ["O", 0.1631, 0.0771, 0.0356], ["O", 0.4227, 0.4677, 0.9167], ["Hf", 0.2952, 0.4342, 0.0816], ["O", 0.6363, 0.2809, 0.0026], ["Hf", 0.9145, 0.1512, 0.3782], ["O", 0.3907, 0.2939, 0.7155], ["Hf", 0.3839, 0.0618, 0.6975], ["O", 0.6477, 0.3447, 0.7829], ["O", 0.0407, 0.8927, 0.0872], ["O", 0.549, 0.1908, 0.2394], ["Hf", 0.9926, 0.3046, 0.6018], ["Be", 0.2382, 0.2418, 0.7213], ["O", 0.136, 0.3409, 0.7304], ["O", 0.3005, 0.4405, 0.5096], ["Hf", 0.0852, 0.4974, 0.8159], ["Hf", 0.164, 0.7482, 0.0589], ["O", 0.7319, 0.9094, 0.2297], ["Hf", 0.4548, 0.6368, 0.2211], ["Hf", 0.5995, 0.9704, 0.5206], ["O", 0.9796, 0.8336, 0.5349], ["Hf", 0.6639, 0.6071, 0.4214], ["O", 0.6631, 0.6503, 0.205], ["O", 0.2466, 0.6044, 0.7688], ["Hf", 0.7994, 0.2897, 0.8955], ["Hf", 0.4355, 0.3248, 0.5371], ["O", 0.245, 0.1346, 0.8201], ["O", 0.023, 0.1457, 0.2178], ["O", 0.8149, 0.2522, 0.2515], ["O", 0.3433, 0.2613, 0.0107], ["Hf", 0.865, 0.579, 0.1842], ["Hf", 0.9733, 0.6456, 0.5244], ["O", 0.7375, 0.8307, 0.7658], ["Hf", 0.6484, 0.9791, 0.8551], ["O", 0.2158, 0.8134, 0.2294], ["O", 0.054, 0.6389, 0.169], ["Hf", 0.6461, 0.3363, 0.1765], ["O", 0.3521, 0.2466, 0.3839], ["Be", 0.1637, 0.6751, 0.2776], ["O", 0.4988, 0.1056, 0.8437], ["Hf", 0.1028, 0.9839, 0.5338], ["Be", 0.6486, 0.7131, 0.8007], ["O", 0.4849, 0.638, 0.3917], ["Be", 0.4012, 0.1843, 0.2713], ["Hf", 0.883, 0.7521, 0.8677], ["Hf", 0.1652, 0.7832, 0.7639], ["O", 0.8374, 0.418, 0.0738], ["O", 0.3256, 0.6292, 0.0491], ["O", 0.861, 0.6771, 0.3547], ["O", 0.833, 0.6917, 0.0412], ["Hf", 0.4824, 0.2914, 0.8799], ["O", 0.7924, 0.5784, 0.5616], ["O", 0.0097, 0.6633, 0.7097], ["Hf", 0.0021, 0.3119, 0.1395], ["O", 0.7668, 0.0349, 0.4461], ["O", 0.2727, 0.5597, 0.2554], ["O", 0.8181, 0.9111, 0.9686], ["O", 0.096, 0.2645, 0.433], ["Be", 0.838, 0.3743, 0.3498], ["O", 0.8487, 0.3058, 0.4761], ["O", 0.5253, 0.9313, 0.6908], ["O", 0.2839, 0.8056, 0.9023], ["O", 0.4982, 0.9538, 0.3797], ["O", 0.5837, 0.448, 0.5332], ["O", 0.1214, 0.4297, 0.982], ["O", 0.683, 0.798, 0.4781], ["Hf", 0.4093, 0.6443, 0.8728], ["O", 0.7757, 0.1183, 0.8289], ["O", 0.4866, 0.4481, 0.1655], ["O", 0.5731, 0.7505, 0.9254], ["O", 0.49, 0.8099, 0.1614], ["O", 0.5449, 0.6211, 0.7321]]}, "notes_on_the_results": {"known_limit": "Against 12 measured cases on GaN and SiC, ten of this method's conduction edges were within about 0.8 eV, as often high as low. MgO's was about 3 eV too low, and that of an oxide of Al and Ti 1.5 eV too high. So a change in the barrier for electrons between insulators was no better than predicting none. "}, "run_times": ["r²SCAN and HSE06 on the channel's crystal in our DFT code (8 atoms): 8 s on 16 vCPUs (Intel Xeon).", "melt, quench and vibrations of the glass with PET-MAD, 6 runs (98 atoms): 2,570 to 3,251 s each on 4 vCPUs (AMD EPYC).", "r²SCAN relaxation of the glass in our DFT code, 6 runs (98 atoms): 114 to 414 s each on 16 vCPUs (AMD EPYC, Intel Xeon).", "levels of the glass in our DFT code, once with HSE06 and twice with dielectric-dependent PBE0, 6 runs (98 atoms): 385 to 1,327 s each on 16 vCPUs (AMD EPYC, Intel Xeon).", "melt and quench of the insulator on the channel with PET-MAD, 10 runs (278 atoms): 1,221 to 2,126 s each on 16 vCPUs (AMD EPYC).", "r²SCAN relaxation of the stack in our DFT code, 10 runs (374 atoms): 229 to 441 s each on 16 vCPUs (AMD EPYC, Intel Xeon)."]}